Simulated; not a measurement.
{"formula": "NbMo4", "space_group": "C2/m", "property": "surface energy and work function", "of": {"face": "(1 1 0)", "termination": "Mo, with Mo at 0.83 Å and Nb at 1.69 Å beneath it as cut"}, "method": {"name": "r²SCAN on a slab", "program": "dft", "known_error": "In our r²SCAN tests, work functions were 0.2 eV too low on average and up to 0.7 (37 faces of 16 crystals), and five elements' mean surface energies within 21% of measurement; compounds' are untested."}, "notes": ["The surface stress is rough: in our test on one face of a metal, it went from 0.8 to 1.9 N/m with the mesh and the thickness.", "The cut breaks 42.3 Mo–Mo (2.74 to 3.23 Å) and 21.2 Nb–Mo (2.77 to 3.19 Å) bonds per nm², for the two new faces together.", "The slab is bare and stoichiometric. A learned potential (PET-OMat) chose its cut and starting positions, from which r²SCAN relaxed it. A reconstruction may have been missed, and no other thickness was tried."], "values": {"surface_energy_J_per_m2": 3.2, "work_function_eV": 4.21, "tensile_surface_stress_averaged_over_directions_N_per_m": 1.8, "outer_atoms_move_out_from_slab_middle_A": {"Mo": -0.2}}, "structure": {"cell": {"a": 13.07, "b": 4.491, "c": 2.76, "beta": 97.99}, "sites": [["Nb", "2a", 0, 0, 0], ["Mo", "4i", 0.2012, 0, 0.7964], ["Mo", "4i", 0.3978, 0, 0.5977]], "relaxed_in": "r²SCAN", "starting_structure": "a calculated one from the Alexandria database", "slab": {"atoms": 20, "thickness_A": 17.0, "surface_cell": {"a": 2.76, "b": 6.91, "gamma": 97.5}}}, "ground_state": {"method": "r²SCAN", "program": "dft", "energy_above_hull_meV_per_atom": 14, "magnetic_order": "none"}, "run_times": {"this_property": ["The learned potential PET-OMat, first guess at the structure, which DFT may not use (5 atoms): 7 s on 4 vCPUs (AMD EPYC).", "The learned potential PET-OMat, screening and relaxations of candidate slabs, 3 runs (at most 112 atoms): from 25 s (1 face) to 91 s (14 faces) on 16 vCPUs (AMD EPYC), summing to 2.4 min.", "r²SCAN relaxation in a fixed cell, 3 runs (cell with vacuum): from 21 s (10 atoms, 126 k-points, 4 steps) to 75 s (20 atoms, 84 k-points, 5 steps) on 16 vCPUs (Intel Xeon), summing to 2.6 min.", "r²SCAN single point, 6 runs: from 18 s (5 atoms, 2,560 k-points) to 81 s (30 atoms, 91 k-points, cell with vacuum) on 16 vCPUs (Intel Xeon), summing to 4.0 min.", "Together these used 2.4 vCPU-hours.", "These runs were for 3 cuts of its faces together."]}}